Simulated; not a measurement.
{"formula": "BiB3O6", "space_group": "C2", "property": "relaxed structure and ground state", "method": {"name": "LDA", "program": "dft", "in_general": "The crystal is relaxed with density functional theory in a plane-wave PAW code, using LDA, the local density approximation, with spin. DFT starts from a learned potential's guess (PET-MAD or PET-OMat) where that lies near the starting structure, and from the starting structure too where the guess goes far. A few collinear magnetic orders are tried wherever a moment survives, and the relaxation keeps the starting symmetry unless such an order lowers it. All this is at 0 K, for perfectly ordered crystals, without zero-point energy, spin–orbit coupling, a Hubbard U or long-range dispersion forces.", "caveats": ["Spin–orbit coupling, which is left out, may narrow this gap. In our tests on 266 insulators with bismuth, pooled over methods from PBE and r²SCAN to hybrids and G₀W₀, it took 0.45 eV off the gap in the median, and up to 1.7.", "Its PAW files were made for PBE, and in tests two programs' LDA formation energies typically differed by 0.01 eV per atom, and by 0.02 in oxides."]}, "values": {"volume_Å3_per_atom": 10.51, "density_g_per_cm3": 5.33, "formation_energy_eV_per_atom": -2.437, "band_gap_eV": 3.72, "least_direct_gap_eV": 4.2, "magnetic_order": "none"}, "structure": {"cell": {"a": 7.234, "b": 4.663, "c": 6.425, "beta": 104.08}, "sites": [["Bi", "2a", 0, 0, 0], ["B", "2b", 0, 0.6683, 0.5], ["B", "4c", 0.2491, 0.5253, 0.3051], ["O", "4c", 0.0893, 0.858, 0.6822], ["O", "4c", 0.1421, 0.4884, 0.4466], ["O", "4c", 0.2075, 0.6831, 0.1215]], "relaxed_in": "LDA", "starting_structure": "a measured one from the Crystallography Open Database", "before_relaxation": {"space_group": "C2", "cell": {"a": 7.116, "b": 4.993, "c": 6.508, "beta": 105.62}, "sites": [["Bi", "2a", 0, 0, 0], ["B", "2b", 0, 0.709, 0.5], ["B", "4c", 0.248, 0.556, 0.306], ["O", "4c", 0.092, 0.885, 0.684], ["O", "4c", 0.146, 0.541, 0.451], ["O", "4c", 0.208, 0.706, 0.124]]}}, "measured": ["Measured at an unlisted temperature: a = 7.116 Å, b = 4.993 Å, c = 6.508 Å and β = 105.62° (Acta Crystallographica C 40, 343, 1984; COD 2018871). The relaxed volume is 5.6% smaller. In the measured cell, the relaxed fractional coordinates put every atom within 0.16 Å of its measured place."], "notes_on_the_results": {"notes": ["Relaxed BiB₃O₆: space group C2, 10 atoms in the primitive cell, 10.51 Å³ per atom, 5.33 g/cm³", "Neighbours: Bi has 6 O (2 at 2.12, 2 at 2.38 and 2 at 2.57 Å, the nearest two 91° apart). B1 has 4 O (2 at 1.43 and 2 at 1.48 Å). B2 has 3 O (1 at 1.34, 1 at 1.36 and 1 at 1.39 Å). O1 has 2 B at 1.39 and 1.48 Å (125° apart) and 1 Bi at 2.38 Å. O2 has 2 B at 1.34 and 1.43 Å (131° apart). O3 has 1 B at 1.36 Å and 2 Bi at 2.12 and 2.57 Å.", "Formation energy: −2.437 eV per atom, from rhombohedral Bi (space group R-3m), α-rhombohedral B (space group R-3m) and O₂ molecules.", "Magnetism: no moments survive from a start with parallel spins.", "Band gap (LDA): 3.72 eV, indirect, from the zone-boundary point k = (1, 0, −0.5) to the zone-boundary point k = (0, 0, 0.5). The least direct gap is 4.20 eV, at the zone-boundary point k = (0, 0, 0.5). Spin–orbit coupling, which is left out, may narrow this gap. In our tests on 266 insulators with bismuth, pooled over methods from PBE and r²SCAN to hybrids and G₀W₀, it took 0.45 eV off the gap in the median, and up to 1.7. Here k is in the reciprocal axes of the conventional cell."]}, "run_times": {"this_calculation": ["LDA single point, 2 runs (10 atoms): 9 s (96 k-points, spin-polarised) and 14 s (405 k-points) on 4 vCPUs.", "LDA relaxation, 2 runs (10 atoms, 96 k-points): 5 s (2 steps) and 47 s (15 steps) on 4 vCPUs (AMD EPYC).", "LDA single point with band energies, 2 runs (10 atoms, 96 k-points): 4 s (bands at 20 k-points) and 9 s (bands at 181 k-points) on 4 vCPUs (AMD EPYC).", "Together these used 5.9 vCPU-minutes."]}}